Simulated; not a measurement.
{"formula": "TiCoGa", "space_group": "P-62m", "property": "a calculation that gave no result", "of": {"calculation": "magnetocrystalline anisotropy", "settings": {"functional": "r2SCAN", "self-consistent": false}}, "method": {"name": "magnetocrystalline anisotropy, for the crystal as relaxed in r²SCAN", "program": "dft"}, "notes": ["The remaining notes are on the crystal's structure and ground state.", "r²SCAN puts the magnetic metals Cr, Fe and Co too low in energy beside many of their compounds, so one that has been made can seem unstable, most of all where that element is among its competing phases.", "r²SCAN can give a metal moments that are too large, or that the real one lacks, and can choose the wrong order."], "caution": "The crystal's structure or ground state is in some doubt; see the notes after the results.", "structure": {"cell": {"a": 6.871, "c": 2.958}, "sites": [["Ti", "3f", 0.3864, 0, 0], ["Co", "1a", 0, 0, 0], ["Co", "2d", "1/3", "2/3", 0.5], ["Ga", "3g", 0.7199, 0, 0.5]], "relaxed_in": "r²SCAN", "starting_structure": "a calculated one from the Alexandria database"}, "ground_state": {"method": "r²SCAN", "program": "dft", "energy_above_hull_meV_per_atom": 47, "magnetic_order": "ferrimagnetic", "kind_of_order_is_decided_in_this_method": false}, "notes_on_the_results": {"notes": ["The anisotropy is not settled, since the spins' response to spin–orbit coupling comes out unstable. An unstable response may be the method's fault, or the calculated collinear order may be no minimum.", "The remaining notes are on the crystal's structure and ground state.", "The magnetic order is undecided, since most of the net moment is that of Co spins, alone or in chains or layers, on which the other spins' couplings largely cancel, and no order was obtained that differs only in that these alternate."]}, "run_times": {"this_calculation": ["r²SCAN single point with force-theorem magnetic anisotropy, stopped by an error, 3 runs (9 atoms, 468 k-points, spin-polarised): 62 s to 1.8 min each on 16 vCPUs (AMD EPYC), summing to 4.0 min."]}}